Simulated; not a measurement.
{"formula": "K4YAc3O8", "space_group": "R-3m", "property": "relaxed structure and formation energy", "method": {"name": "r²SCAN", "program": "dft", "known_error": "On oxides and halides in our tests, it missed measured formation enthalpies by 0.07 eV per atom and volumes by 1% on average."}, "notes": ["A learned potential took the relaxation's first steps, and DFT finished it. No distortion of lower symmetry was looked for, except any that an order of spins or orbitals brings, so the crystal may be unstable against one.", "The values with spin–orbit coupling rest on a further run, with no atom moved. All the others leave it out.", "The hull is built from a list of measured and predicted phases of these elements, in the same method. Most of those were relaxed by a learned potential and then loosely by DFT, which in a few left the potential's cell as it was.", "In our tests the cohesive energies of 22 transition metals missed by 0.4 eV per atom on average, and a compound carries its elements' errors in proportion.", "A label such as K1 counts that element's sites, in the structure's order.", "The formation energy is relative to bcc K, hcp Y (ferromagnetic in r²SCAN, unlike the real metal; the moments lower that metal by about 40 meV per Y atom), fcc Ac and O₂ molecules.", "Our list of phases has no other structure of this formula, so none was compared.", "Actinium has no stable isotope, so this crystal is radioactive.", "The gap in r²SCAN is typically 20 to 30% too narrow, by our tests.", "With spin–orbit coupling a gap in r²SCAN is usually too narrow, so it needn't be nearer the real one than the gap without."], "caution": "Some of these results are doubtful; see the notes after them.", "values": {"formation_energy_eV_per_atom": -2.805, "energy_above_hull_meV_per_atom": 30, "cohesive_energy_eV_per_atom": 5.36, "band_gap_eV": 3.6, "density_g_per_cm3": 5.73, "volume_Å3_per_atom": 19.1, "magnetic_order": "none", "formation_energy_with_spin_orbit_eV_per_atom": -2.806, "band_gap_with_spin_orbit_eV": 3.33, "dimensions_of_bonding": 3, "is_polar": false, "nearest_neighbours_Å": {"Y–O": 2.37, "Ac–O": 2.51, "K–O": 2.85}, "neighbours": {"K1": "6 O at 3.00 Å [KO₆ octahedron, angles 83 to 97°]", "K2": "6 O (4 at 2.85 and 2 at 2.86 Å) [KO₆ octahedron, angles 77 to 103°]", "Y": "6 O at 2.37 Å [YO₆ octahedron, angles 84 to 96°]", "Ac": "6 O (2 at 2.51 and 4 at 2.54 Å) [AcO₆ octahedron, angles 77 to 103°]", "O1": "3 Ac at 2.51 Å and 3 K at 2.86 Å", "O2": "1 Y at 2.37 Å, 2 Ac at 2.54 Å and 3 K (2 at 2.85 and 1 at 3.00 Å)"}, "shortest_distances_of_other_pairs_Å": {"K–K": 3.76, "Y–Ac": 3.76, "Ac–Ac": 3.76, "K–Y": 3.8, "K–Ac": 3.8}, "lowest_mixture_of_other_formulas": [{"formula": "KAcO2", "space_group": "R-3m", "share_of_atoms": 0.75, "formation_energy_eV_per_atom": -2.775, "structure_is_by_analogy": true}, {"formula": "KYO2", "space_group": "R-3m", "share_of_atoms": 0.25, "formation_energy_eV_per_atom": -3.015, "structure_is_from": "the Materials Project"}], "energy_above_that_mixture_meV_per_atom": 30}, "structure": {"cell": {"a": 7.511, "c": 18.76}, "sites": [["K", "3a", 0, 0, 0], ["K", "9e", 0.5, 0, 0], ["Y", "3b", 0, 0, 0.5], ["Ac", "9d", 0.5, 0, 0.5], ["O", "6c", 0, 0, 0.2335], ["O", "18h", 0.1568, 0.8432, 0.5641]], "relaxed_in": "r²SCAN", "before_relaxation": {"source": "a calculated one from the Alexandria database", "space_group": "R-3m", "cell": {"a": 7.549, "c": 19.02}, "sites": [["K", "3a", 0, 0, 0], ["K", "9e", 0.5, 0, 0], ["Y", "3b", 0, 0, 0.5], ["Ac", "9d", 0.5, 0, 0.5], ["O", "6c", 0, 0, 0.2325], ["O", "18h", 0.1576, 0.8424, 0.5636]]}}, "notes_on_the_results": {"notes": ["Through its 6 O, Y shares edges with 6 Ac. Through its 6 O, Ac shares edges with 2 Y and 4 Ac. That count leaves out K.", "No moments survive from a start with parallel spins.", "Whether the band gap is direct is left open, since the calculated cell is nearly 4 copies of a smaller one, whose bands it folds together."]}, "run_times": {"relaxation_and_ground_state": ["The learned potential PET-MAD, first guess at the structure, which DFT may not use (16 atoms): 10 s on 4 vCPUs (Intel Xeon).", "r²SCAN single point, 3 runs (16 atoms): from 12 s (3×3×3 k-mesh) to 46 s (3×3×3 k-mesh, spin-polarised) on 4 vCPUs (Intel Xeon), summing to 81 s.", "r²SCAN relaxation (16 atoms, 3×3×3 k-mesh, 6 steps): 94 s on 4 vCPUs (Intel Xeon).", "r²SCAN single point with band energies, 2 runs (16 atoms, 3×3×3 k-mesh): 18 s (bands at 3 k-points) and 31 s (bands at 32 k-points) on 4 vCPUs (Intel Xeon).", "r²SCAN+SOC single point with band energies, 2 runs (16 atoms, 3×3×3 k-mesh): 46 s (bands at 8 k-points) and 2.5 min (with a search for the band edges over many further k-points) on 16 vCPUs (Intel Xeon).", "Together these used 67 vCPU-minutes."]}}